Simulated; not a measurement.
{"formula": "NaPbIn2I6", "space_group": "R3", "property": "plasma frequency and Fermi velocity", "method": {"name": "r²SCAN+rVV10", "program": "The DFT code and BoltzTraP2 26.3.1", "known_error": "In our tests on 28 metals, its plasma frequencies missed the measured ones by 13% in the median and were mostly too high, most of all in the magnets Fe and FeSn, at 1.7 and 2.6 times the measured."}, "notes": ["BoltzTraP2 interpolated the bands from 270 irreducible k-points. The sums over the Fermi surface are at 300 K, without spin–orbit coupling. The plasma frequency is Drude's, unscreened. All electrons are taken to have one mean free path λ, which isn't calculated. Correlations that make electrons heavier are left out."], "caution": "The crystal's structure or ground state is in some doubt; see the notes after the results.", "values": {"plasma_frequency_eV": 1.49, "rms_fermi_velocity_1e5_m_per_s": 3.18, "resistivity_times_mean_free_path_1e-16_ohm_m2": 76.3, "lowest_plasma_frequency_eV": 0.88, "highest_plasma_frequency_eV": 1.71, "resistivity_times_mean_free_path_along_best_axis_1e-16_ohm_m2": 60.8, "resistivity_times_mean_free_path_along_worst_axis_1e-16_ohm_m2": 156}, "structure": {"cell": {"a": 7.878, "c": 22.626}, "sites": [["Na", "3a", 0, 0, 0], ["Pb", "3a", 0, 0, 0.5013], ["In", "3a", 0, 0, 0.3207], ["In", "3a", 0, 0, 0.8193], ["I", "9b", 0.0155, 0.6644, 0.0735], ["I", "9b", 0.0026, 0.3442, 0.5774]], "relaxed_in": "r²SCAN+rVV10", "starting_structure": "a calculated one from the Alexandria database"}, "ground_state": {"method": "r²SCAN+rVV10", "program": "dft", "energy_above_hull_meV_per_atom": 81, "magnetic_order": "none"}, "notes_on_the_results": {"notes": ["The plasma frequency is 1.71 eV in the ab plane and 0.88 along c, with a root mean square of 1.49. On their own k-mesh, these sums have 0.34 states per eV and atom at the Fermi level.", "The resistivity times λ is 60.8 × 10⁻¹⁶ Ω m² in the ab plane and 156 along c, with a harmonic mean of 76.3.", "The remaining notes are on the crystal's structure and ground state.", "In our runs, under 1% of the halogen-rich crystals that began from a measured structure were metals without moments. So the real crystal may distort, split its valences or take moments, and have a gap, though HSE06 seldom opened one in such a metal's own structure."]}, "run_times": {"this_property": ["r²SCAN+rVV10 single point with band energies, 5 runs (10 atoms, 5×5×5 k-mesh): from 20 s (bands at 36 k-points) to 59 s (bands at 320 k-points) on 16 vCPUs (Intel Xeon), summing to 3.4 min.", "BoltzTraP2, band interpolation and Boltzmann transport, 3 runs (10 atoms, 2 bands): from 1 s (36 irreducible k-points) to 2 s (270 irreducible k-points) on 4 vCPUs (AMD EPYC), summing to 4 s.", "Together these used 55 vCPU-minutes."]}}